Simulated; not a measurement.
{"formula": "Cs3Eu4Cl12", "space_group": "Im-3", "property": "orbital make-up of the electronic states", "method": {"name": "r²SCAN+rVV10, with Löwdin's projections of the states", "program": "our DFT code", "known_error": "In our tests on 61 crystals, our DFT code and VASP agreed within 0.05 eV on a centre and 1 point on a share nine times in ten, but another choice of orbitals often changes a share by 10 to 60% of itself, and typically moves a centre by 0.1 eV, or by 0.3 for an early metal's d and 0.7 for a metal's p."}, "notes": ["Our DFT code projects the states on free atoms' orbitals, made orthogonal by Löwdin's method, and our own script averages over energy, so counts and shares are approximate.", "A shell's centre is the mean energy of the middle 80% of its filled states, over all its element's atoms, and its marks are the means around their 10% and 90% points. Its count includes its share of the bonds, so a formally empty shell has one too.", "Energies are from the Fermi level, and states are counted down to −12 eV, or −17 for Cs 5p, Eu 5d and Cl 3p. A shell may have gaps between its marks, so its centre is a mean and needn't be a level. Weight in a distant band can pull a mark far out, and the centre too.", "Densities of states are of both spins, and are converged to about 5%, except beside narrow peaks and in dips. Those at the Fermi level are averaged over about 0.1 eV, so beside a steep edge they take in its tail.", "The empty d shell of Cs isn't projected on, though those of Ca, Sr and Ba are. So the other atoms' figures take in part of that weight, and can read up to about a fifth higher than they would beside one of those three.", "The rest of the states lies in shells that aren't named, such as most elements' outer s, or in no orbital, as between the atoms. Most metals' empty p shells aren't projected on, so their neighbours' counts and shares take in part of that weight.", "The d shell of Eu is wide enough to take in part of the neighbours' states, so its weight in the filled states and at the Fermi level can be too high.", "These states are calculated without spin–orbit coupling, which would split Cs 5p and Eu 4f.", "The remaining notes are on the crystal's structure and ground state.", "r²SCAN puts Eu's filled 4f levels too high, which narrows the gap of a compound of divalent Eu or closes it, and its volume can be 5% too small.", "Going by its formulas, the lowest mixture of competing phases holds more trivalent Eu than the crystal does. r²SCAN binds that ion too weakly, and so puts the crystal too low against that mixture, by up to about 30 meV per atom.", "Without a U, r²SCAN+rVV10 can turn an insulating oxide or halide with moments into a metal."], "caution": "The crystal's structure or ground state is in some doubt; see the notes after the results.", "values": {"filled_shells": {"Cs 5p": {"electrons_per_atom": 6.0, "centre_eV": -9.01, "lower_mark_eV": -9.1, "upper_mark_eV": -9.0}, "Eu 5d": {"electrons_per_atom": 1.3, "centre_eV": null, "lower_mark_eV": null, "upper_mark_eV": -4.0}, "Eu 4f": {"electrons_per_atom": 6.8, "centre_eV": -0.36, "lower_mark_eV": -0.5, "upper_mark_eV": -0.1}, "Cl 3p": {"electrons_per_atom": 5.5, "centre_eV": -4.11, "lower_mark_eV": -5.0, "upper_mark_eV": -3.5}}, "states_at_the_fermi_level_per_eV_per_atom": null, "mean_states_per_eV_per_atom_in_ranges_from_the_fermi_level": {"−1.5 to 0 eV": 0.95, "−0.3 to 0 eV": null, "0 to 0.3 eV": 0.18, "0 to 1.5 eV": 0.035}, "shares_at_the_fermi_level_percent": {"Eu 4f": 97, "Cl 3p": 2, "the rest": 1}, "states_at_the_fermi_level_per_eV_per_atom_of_its_element": null}, "structure": {"cell": {"a": 11.059}, "sites": [["Cs", "6b", 0, 0.5, 0.5], ["Eu", "8c", 0.25, 0.25, 0.25], ["Cl", "24g", 0, 0.2378, 0.2804]], "relaxed_in": "r²SCAN+rVV10", "starting_structure": "a guess, made by putting other elements into another crystal's structure, and relaxing or resizing it with learned potentials"}, "ground_state": {"method": "r²SCAN+rVV10", "program": "our DFT code", "energy_above_hull_meV_per_atom": 9, "magnetic_order": "ferromagnetic", "kind_of_order_is_decided_in_this_method": false}, "notes_on_the_results": {"notes": ["Part of Eu 5d lies far down, among the s bands, which pull its lower mark down to −16.3 eV, and can pull its centre too, which comes out at −6.90 eV, so neither is given as a value.", "No value is given for the states at the Fermi level, since the states vary too steeply with energy there for an average to describe them.", "No mean is given from −0.3 to 0 eV, since so many states lie near the range's far end that the table's steps of 0.05 eV, with a slight error in the Fermi level, could change it by over a tenth.", "Within 1.5 eV of the Fermi level the density of states, per eV and atom and averaged over about 0.1 eV, is highest (3.45) at −0.30 eV. It stays above half of that from −0.58 to −0.18 eV. Within 1.5 eV of the Fermi level it is lowest (0.000) at +1.25 eV.", "The remaining notes are on the crystal's structure and ground state.", "The magnetic order is undecided, since the lowest states are too close to rank with confidence.", "r²SCAN+rVV10 can choose the wrong magnetic order in a metal."]}, "run_times": {"this_property": ["Our DFT code, r²SCAN+rVV10 single point with density of states (19 atoms, 5×5×5 k-mesh, 9×9×9 k-mesh for the density of states, spin-polarised): 2.4 min on 16 vCPUs (Intel Xeon)."]}}